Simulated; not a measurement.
{"formula": "Ag3CuRh2O6", "space_group": "C2/m", "property": "magnetic moments under pressure", "method": {"name": "r²SCAN, from cells of slightly less and more volume with the shape and atoms relaxed, at 0 K", "program": "dft", "known_error": "In our tests of r²SCAN on three strongly magnetic metals, the net moment's fall with pressure was within 12% of the measured one in two of them, but three times too small in YFe₂, and in 29 crystals whose d ln m/d ln V was 1 or more, another meta-GGA found no magnetic order in half, and typically differed by a factor of two in the rest."}, "notes": ["The remaining notes are on the crystal's structure and ground state.", "Without a U, r²SCAN can turn an insulating oxide or halide with moments into a metal.", "r²SCAN can give a metal moments that are too large, or that the real one lacks, and can choose the wrong order."], "values": {"log_moment_slope_with_log_volume": 0.19, "hydrostatic_bulk_modulus_GPa": 151}, "structure": {"cell": {"a": 5.265, "b": 9.118, "c": 6.454, "beta": 105.86}, "sites": [["Ag", "2a", 0, 0, 0], ["Ag", "4g", 0, 0.3324, 0], ["Cu", "2d", 0, 0.5, 0.5], ["Rh", "4h", 0, 0.1667, 0.5], ["O", "4i", 0.1135, 0, 0.3373], ["O", "8j", 0.1117, 0.3337, 0.3371]], "relaxed_in": "r²SCAN", "starting_structure": "a calculated one, made by putting other elements into a structure from the Materials Project or the Crystallography Open Database and relaxing it with the learned potential PET-OMat"}, "ground_state": {"method": "r²SCAN", "program": "dft", "energy_above_hull_meV_per_atom": 0, "magnetic_order": "antiferromagnetic"}, "notes_on_the_results": {"notes": ["With 2% less and more volume (steps of 0.02 in ln V), and the shape and atoms relaxed, in the same magnetic order, the pressure changes by +3.16 and −2.89 GPa, which is a bulk modulus of 151 GPa. Each 1% of volume changes a by 0.43%, b by 0.43% and c by 0.16%, and the angles too.", "The integral of the spin density's size, which is 0.16 μB per atom, changes by −0.39% when squeezed and by +0.36% when stretched, so d ln m/d ln V is 0.19."]}, "run_times": {"this_property": ["r²SCAN relaxation in a fixed cell, 7 runs (24 atoms, 320 k-points, spin-polarised): from 67 s to 4.9 min (both of those: 4 steps) on 16 vCPUs, summing to 22 min."]}}